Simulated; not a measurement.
{"formula": "MgIrCuAl", "space_group": "F-43m", "property": "relaxed structure and formation energy", "method": {"name": "r²SCAN", "program": "our DFT code", "known_error": "On alloys and other crystals with few anions or none in our tests, it missed measured formation enthalpies by 0.05 eV per atom and volumes by 1.5% on average. Its competing phases and elements may have used any of our builds. Put on one zero, their energies agreed within 0.13 meV per atom in nine of ten, but about one magnetic run in fifty ended in another state."}, "notes": ["A learned potential took the relaxation's first steps, and DFT finished it. No distortion of lower symmetry was looked for, except any that an order of spins or orbitals brings, so the crystal may be unstable against one.", "The values with spin–orbit coupling rest on a further run, with no atom moved. All the others leave it out. In our tests on six compounds, our DFT code and VASP differed by 0.01 eV per atom on average in the coupling's effect on the formation energy.", "The hull is built from a list of measured and predicted phases of these elements, in the same method. Most of those were relaxed by a learned potential and then loosely by DFT, which in a few left the potential's cell as it was.", "In our tests the cohesive energies of 22 transition metals missed by 0.4 eV per atom on average, and a compound carries its elements' errors in proportion.", "The states at the Fermi level are averaged over about 0.1 eV.", "The formation energy is relative to hcp Mg, fcc Ir, fcc Cu and fcc Al.", "Our list of phases has no other structure of this formula, so none was compared."], "values": {"formation_energy_eV_per_atom": -0.489, "energy_above_hull_meV_per_atom": 94, "cohesive_energy_eV_per_atom": 4.57, "band_gap_eV": 0.0, "states_at_fermi_level_per_eV_per_atom": 0.33, "unenhanced_sommerfeld_coefficient_mJ_per_K2_per_mol_of_atoms": 0.77, "density_g_per_cm3": 9.17, "volume_Å3_per_atom": 13.9, "magnetic_order": "none", "formation_energy_with_spin_orbit_eV_per_atom": -0.475, "band_gap_with_spin_orbit_eV": 0.0, "states_at_fermi_level_with_spin_orbit_per_eV_per_atom": 0.32, "dimensions_of_bonding": 3, "is_polar": false, "nearest_neighbours_Å": {"Ir–Al": 2.62, "Mg–Cu": 2.62, "Mg–Ir": 2.62}, "neighbours": {"Mg": "4 Ir at 2.62 Å, 4 Cu at 2.62 Å and 6 Al at 3.03 Å", "Ir": "4 Mg at 2.62 Å, 4 Al at 2.62 Å and 6 Cu at 3.03 Å", "Cu": "4 Mg at 2.62 Å, 4 Al at 2.62 Å and 6 Ir at 3.03 Å", "Al": "4 Ir at 2.62 Å, 4 Cu at 2.62 Å and 6 Mg at 3.03 Å"}, "lowest_mixture_of_other_formulas": [{"formula": "MgIr6Al5", "space_group": "Immm", "share_of_atoms": 0.429, "formation_energy_eV_per_atom": -0.994, "structure_is_from": "Alexandria"}, {"formula": "MgCu2", "space_group": "Fd-3m", "share_of_atoms": 0.214, "formation_energy_eV_per_atom": -0.126, "structure_is_from": "the Materials Project"}, {"formula": "Mg2Cu3Al", "space_group": "P6_3/mmc", "share_of_atoms": 0.214, "formation_energy_eV_per_atom": -0.232, "structure_is_from": "Alexandria"}, {"formula": "Mg2IrAl", "space_group": "P6_3/mmc", "share_of_atoms": 0.143, "formation_energy_eV_per_atom": -0.562, "structure_is_from": "Alexandria"}], "energy_above_that_mixture_meV_per_atom": 94}, "structure": {"cell": {"a": 6.059}, "sites": [["Mg", "4a", 0, 0, 0], ["Ir", "4c", 0.25, 0.25, 0.25], ["Cu", "4d", 0.75, 0.75, 0.75], ["Al", "4b", 0.5, 0.5, 0.5]], "relaxed_in": "r²SCAN", "before_relaxation": {"source": "a calculated one from the Open Quantum Materials Database", "space_group": "F-43m", "cell": {"a": 6.122}, "sites": [["Mg", "4a", 0, 0, 0], ["Ir", "4c", 0.25, 0.25, 0.25], ["Cu", "4d", 0.75, 0.75, 0.75], ["Al", "4b", 0.5, 0.5, 0.5]]}}, "notes_on_the_results": {"notes": ["No lower state came from starting with parallel or opposed spins."]}, "run_times": {"relaxation_and_ground_state": ["The learned potential PET-MAD, first guess at the structure, which DFT may not use (4 atoms): 10 s on 4 vCPUs (AMD EPYC).", "Our DFT code, r²SCAN single point, 7 runs: from 7 s (4 atoms, 8×8×8 k-mesh, light settings) to 37 s (8 atoms, 256 k-points, spin-polarised, light settings) on 4 vCPUs (Intel Xeon), summing to 2.1 min.", "Our DFT code, r²SCAN relaxation, 2 runs (4 atoms, 4 steps): 10 s (9×9×9 k-mesh) and 26 s (16×16×16 k-mesh) on 4 vCPUs (Intel Xeon).", "Our DFT code, r²SCAN single point with band energies (4 atoms, 9×9×9 k-mesh, bands at 132 k-points): 20 s on 4 vCPUs (Intel Xeon).", "Our DFT code, r²SCAN single point with density of states (4 atoms, 14×14×14 k-mesh): 18 s on 4 vCPUs (Intel Xeon).", "Our DFT code, r²SCAN+SOC single point with density of states (4 atoms, 14×14×14 k-mesh): 15 s on 16 vCPUs (Intel Xeon).", "Together these used 18 vCPU-minutes."]}}